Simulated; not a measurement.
{"formula": "NiMn3O8", "space_group": "R-3m", "property": "orbital make-up of the electronic states", "method": {"name": "r²SCAN+U+rVV10 (U = 2.4 eV on Ni and 1.7 eV on Mn), with Löwdin's projections of the states", "program": "our DFT code", "known_error": "In our tests on eleven compounds of Cr to Ni, VASP's U, which acts on other orbitals than our DFT code's, gave the d states 1 to 9 points more of the valence edge, in one made the lowest empty state another band's, and moved the d states' centre up by up to 0.4 eV and the anion's p down by up to 0.6 in the five where those were compared, while another choice of orbitals often changes a share by 10 to 60% of itself."}, "notes": ["Our DFT code projects the states on free atoms' orbitals, made orthogonal by Löwdin's method, and our own script averages over energy, so counts and shares are approximate.", "A shell's centre is the mean energy of the middle 80% of its filled states, over all its element's atoms, and its marks are the means around their 10% and 90% points. Its count includes its share of the bonds, so a formally empty shell has one too.", "What a shell has below the lowest energy that is counted, as in the 2s bands of N, O and F, is left out, so its count can be short.", "Energies are from the valence-band top, and states are counted down to −12 eV. A shell may have gaps between its marks, so its centre is a mean and needn't be a level. Weight in a distant band can pull a mark far out, and the centre too.", "The U lowers the filled states of the shell that it acts on and raises the empty ones, so these figures depend on its size.", "The shares of the highest filled and the lowest empty state are means over any states that are degenerate with them. Those within 0.3 eV can differ, since a flatter band nearby can outweigh that state.", "The rest of the states lies in shells that aren't named, such as most elements' outer s, or in no orbital, as between the atoms. Most metals' empty p shells aren't projected on, so their neighbours' counts and shares take in part of that weight.", "The remaining notes are on the crystal's structure and ground state.", "In our tests on oxides, the gap in r²SCAN with a U missed measured ones by 0.5 eV on average, and was about as often too wide as too narrow.", "r²SCAN+U+rVV10 can choose the wrong magnetic order, or give one to a crystal that really has none."], "caution": "The crystal's structure or ground state is in some doubt; see the notes after the results.", "values": {"filled_shells": {"Ni 3d": {"electrons_per_atom": 8.0, "centre_eV": -3.72, "lower_mark_eV": -5.7, "upper_mark_eV": -1.4}, "Mn 3d": {"electrons_per_atom": 4.8, "centre_eV": -3.79, "lower_mark_eV": -6.1, "upper_mark_eV": -1.3}, "O 2p": {"electrons_per_atom": 4.8, "centre_eV": -2.88, "lower_mark_eV": -5.5, "upper_mark_eV": -0.7}}, "shares_within_0.3_eV_of_the_valence_band_top_percent": {"O 2p": 84, "Mn 3d": 11, "Ni 3d": 3, "the rest": 2}, "shares_within_0.3_eV_of_the_conduction_band_bottom_percent": {"O 2p": 49, "Ni 3d": 43, "Mn 3d": 3, "the rest": 5}, "shares_of_the_highest_filled_state_percent": {"O 2p": 85, "Mn 3d": 11, "Ni 3d": 3, "the rest": 2}, "shares_of_the_lowest_empty_state_percent": {"Ni 3d": 46, "O 2p": 45, "Mn 3d": 4, "the rest": 6}, "other_spins_edge_below_the_valence_band_top_eV": 0.16, "other_spins_edge_above_the_conduction_band_bottom_eV": 0.31, "top_and_bottom_have_opposite_spins": false}, "structure": {"cell": {"a": 5.685, "c": 13.224}, "sites": [["Ni", "3a", 0, 0, 0], ["Mn", "9e", 0.5, 0, 0], ["O", "6c", 0, 0, 0.2618], ["O", "18h", 0.1645, 0.8355, 0.0715]], "relaxed_in": "r²SCAN+U+rVV10 (U = 2.4 eV on Ni and 1.7 eV on Mn)", "starting_structure": "a calculated one from the Alexandria database"}, "ground_state": {"method": "r²SCAN+U+rVV10", "program": "our DFT code", "energy_above_hull_meV_per_atom": 130, "magnetic_order": "ferromagnetic", "kind_of_order_is_decided_in_this_method": false}, "notes_on_the_results": {"notes": ["The remaining notes are on the crystal's structure and ground state.", "The magnetic order is undecided, since the lowest states are too close to rank with confidence.", "The gap depends on the order: in r²SCAN+U+rVV10 and on the same k-points, another state, with opposed spins and no net moment, has a gap that is 0.21 eV wider."]}, "run_times": {"this_property": ["Our DFT code, r²SCAN+U+rVV10 single point with density of states (12 atoms, 6×6×6 k-mesh, 12×12×12 k-mesh for the density of states, spin-polarised): 34 s on 16 vCPUs (AMD EPYC)."]}}